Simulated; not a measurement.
{"formula": "In2Te3", "space_group": "I4_1md", "property": "point defect", "of": {"defect": "Te vacancy", "site_is_one_of": [["Te", "4a", 0, 0, 0.6119], ["Te", "8b", 0, 0.2385, 0.2251]]}, "method": {"name": "DD-RSH-CAM supercell at one k-point, with the atoms held where r²SCAN+rVV10 left them after a search in PBEsol, and corrected for its size", "program": "VASP 6.6.1, with our DFT code for the band gap and the permittivities, and pydefect 0.10.1 for the correction", "known_error": "Seven anion vacancies' levels were 0.2 eV from measured ones on average."}, "notes": ["Charges from +2 to −2 were calculated, in a supercell of 50 atoms whose images lie 12.4 Å apart. There, at one mean-value k-point, away from Γ, VASP relaxed 15 defect structures with PBEsol, and then, with r²SCAN+rVV10, the best at each charge that the defect held. A relaxation stops, often at its first step in the second functional, once it is predicted to gain under 4 meV more in the first or 8 meV in the second, and that gain is counted. One that runs out of steps may have up to 50 meV left. The size correction (after Kumagai and Oba) uses a static permittivity of 8.1 to 9.8 by axis.", "Only the nearest neighbours are listed, so longer bonds may be left out.", "The remaining notes are on the crystal's structure and ground state.", "The gap in r²SCAN+rVV10 is typically 20 to 30% too narrow, by our tests.", "With spin–orbit coupling a gap in r²SCAN+rVV10 is usually too narrow, so it needn't be nearer the real one than the gap without."], "caution": "Some of these results are doubtful; see the notes after them.", "structure": {"cell": {"a": 8.071, "c": 12.424}, "sites": [["In", "8b", 0, 0.2342, 0], ["Te", "4a", 0, 0, 0.6119], ["Te", "8b", 0, 0.2385, 0.2251]], "relaxed_in": "r²SCAN+rVV10", "starting_structure": "a calculated one from the Alexandria database"}, "values": {"host_band_gap_eV": 2.31, "stable_charges": [2, 0, -2], "further_charges_may_be_stable": true, "transition_levels": [{"charges": "+2/0", "above_valence_band_eV": 0.57, "below_conduction_band_eV": 1.73}, {"charges": "0/-2", "above_valence_band_eV": 1.64, "below_conduction_band_eV": 0.67}]}, "ground_state": {"method": "r²SCAN+rVV10", "program": "our DFT code", "energy_above_hull_meV_per_atom": 39, "magnetic_order": "none"}, "notes_on_the_results": {"notes": ["VASP then ran DD-RSH-CAM on five of the defect's structures and on the perfect cell, with the atoms held. Those are the states that were stable in r²SCAN or might become so, and the hybrid hasn't tested any other charge. The valence-band top is the perfect cell's highest level, moved by r²SCAN's step from its k-point to the true top, and the gap of 2.3 eV is DD-RSH-CAM's by our DFT code. These values leave out spin–orbit coupling, which narrows the ground state's gap by 0.21 eV. DD-RSH-CAM's share of exact exchange falls from 100% at short range to 15% at long range, which is the inverse of the crystal's electronic permittivity, and is half way between at 0.4 Å.", "As the Fermi level rises through the gap, the defect's charge goes from +2 to 0, then −2. (+2/0) lies 0.57 eV above the valence-band top and 1.73 eV below the conduction-band bottom. It takes more than one electron at once (negative U), and there the charge +1 lies 0.65 eV higher. (0/−2) lies 1.64 eV above the valence-band top and 0.67 eV below the conduction-band bottom. It takes more than one electron at once, but there the charge −1 lies 0.01 eV higher, so near that a negative U isn't shown.", "Counting from the valence-band top, the study from r²SCAN+rVV10's energies, in HSE06's gap of 1.9 eV, has (+2/0) at 0.23 eV; (0/−1) at 1.24 eV; (−1/−2) at 1.33 eV. That puts (+2/0) 1.69 eV, (0/−1) 0.67 eV and (−1/−2) 0.59 eV below HSE06's conduction-band bottom.", "At a charge of +2, one In atom nearby moves 1.4 Å away from the site, and then has 4 Te at 2.72 to 3.07 Å, while one other In atom moves 1.3 Å away from the site. At a charge of 0, its 3 nearest In (at first 2.80 to 2.85 Å away) move by up to 0.7 Å outwards and 0.6 Å inwards. At a charge of −2, its 3 nearest In (at first 2.80 to 2.85 Å away) move by 0.3 to 0.7 Å inwards.", "At a charge of 0 at least one starting structure didn't settle, or rearranged the whole cell, and is left out. It didn't settle on every site, so a lower one may have been missed.", "The remaining notes are on the crystal's structure and ground state.", "The crystal lies 39 meV per atom above another structure of this formula, one from our own calculations in space group Cc."]}, "run_times": {"this_property": ["Our DFT code, r²SCAN DFPT permittivity and Born charges with their ground state (10 atoms, 75 k-points, further k-points of its own for the field's response): 66 s on 16 vCPUs (AMD EPYC).", "Our DFT code, RPA@r²SCAN dielectric matrix at one q-point with its ground state (10 atoms, 1 k-point, 1,688 empty bands, 150 eV screening cutoff): 46 s on 16 vCPUs (Intel Xeon).", "Our DFT code, DD-RSH-CAM single point (10 atoms, 75 k-points): 1.9 min on 16 vCPUs (AMD EPYC).", "Our DFT code, DD-RSH-CAM's screened stand-in single point with band energies (10 atoms, 75 k-points, bands at 1 k-point): 3.0 min on 16 vCPUs (AMD EPYC).", "Our DFT code, r²SCAN single point, 2 runs (10 atoms): 11 s (3×3×3 k-mesh) and 19 s (5×5×5 k-mesh) on 4 vCPUs (AMD EPYC).", "Our DFT code, r²SCAN single point with band energies, 2 runs (10 atoms, 3×3×3 k-mesh): 14 s (bands at 8 k-points) and 30 s (bands at 37 k-points) on 4 vCPUs (AMD EPYC).", "Our DFT code, HSE06 single point with band energies (10 atoms, 3×3×3 k-mesh, bands at 1 k-point): 50 s on 16 vCPUs (AMD EPYC).", "Our DFT code, r²SCAN single point with band energies (10 atoms, 75 k-points, bands at 4 k-points): 13 s on 4 vCPUs (AMD EPYC).", "Our DFT code, r²SCAN DFPT Γ-point phonons, permittivity and Born charges with their ground state (10 atoms, 75 k-points, further k-points of its own for the field's response): 72 s on 16 vCPUs (AMD EPYC).", "pydefect, finite-size charge corrections, 19 runs: 2 to 4 s each on 4 vCPUs, summing to 43 s.", "Its runs, timed or not, include those on the perfect crystal, and the semilocal search for the defect's structures."]}}